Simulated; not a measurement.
{"formula": "NaAlP2S6", "space_group": "Fdd2", "property": "piezoelectric response", "method": {"name": "r²SCAN, from the Berry phases and stresses of strained cells, the Born charges and the vibrations at Γ, at 0 K", "program": "dft", "known_error": "In our tests of r²SCAN on three crystals like wurtzite, d₃₃ was 2 to 20% from the measured one, and a soft crystal's coefficients, or those whose electrons' and atoms' parts largely cancel, can be much further off."}, "notes": ["The coefficients are the independent ones of one domain, in Voigt's notation, with x along a and y in the plane of a and b. e is for a held strain, and d for a free crystal. Both change sign in the inverted crystal.", "The remaining notes are on the crystal's structure and ground state.", "The gap in r²SCAN is typically 20 to 30% too narrow, by our tests."], "structure": {"cell": {"a": 8.198, "b": 11.026, "c": 20.862}, "sites": [["Na", "8a", 0, 0, 0], ["Al", "8a", 0, 0, 0.3361], ["P", "16b", 0.1102, 0.4409, 0.6758], ["S", "16b", 0.0038, 0.2786, 0.8487], ["S", "16b", 0.03, 0.2392, 0.5099], ["S", "16b", 0.034, 0.267, 0.668]], "relaxed_in": "r²SCAN", "starting_structure": "a calculated one from the Materials Project"}, "values": {"largest_longitudinal_e_C_per_m2": 0.11, "largest_longitudinal_d_pC_per_N": 5.3, "largest_shear_d_pC_per_N": 9.7, "size_of_hydrostatic_d_pC_per_N": 1.6, "largest_longitudinal_g_mV_m_per_N": 95.0, "largest_thickness_coupling_k2_percent": 0.3, "largest_shear_thickness_coupling_k2_percent": 1.0, "largest_clamped_film_e31f_C_per_m2": 0.12, "largest_harvesting_figure_GPa": 0.29, "e_C_per_m2": {"e15": -0.06, "e24": 0.07, "e31": -0.07, "e32": 0.06, "e33": 0.1}, "d_pC_per_N": {"d15": -8.1, "d24": 3.5, "d31": -6.4, "d32": 3.3, "d33": 1.4}, "elastic_constants_GPa": {"C11": 21.4, "C12": 14.5, "C13": 12.5, "C22": 36.9, "C23": 18.7, "C33": 82.6, "C44": 21.3, "C55": 7.0, "C66": 17.6}}, "ground_state": {"method": "r²SCAN", "program": "dft", "energy_above_hull_meV_per_atom": 0, "magnetic_order": "none"}, "notes_on_the_results": {"notes": ["The longitudinal e is largest in size along (x, y, z) = (0.00, 0.59, 0.81), at +0.11 C/m². Of that, −0.07 comes from the electrons with the atoms held, and +0.18 from the atoms' shifts, to which the vibration at 113 cm⁻¹ (63% S and 29% Na, by kinetic energy) gives +0.10.", "A plate's most nearly longitudinal thickness vibration has a coupling k² of up to 0.3%, with the plate's normal along (x, y, z) = (0.00, 0.83, 0.56). Along it, the static permittivity with the cell held is 7.5, and the stiffness against stretching is 52 GPa. A shear thickness vibration's k² is up to 1.0%, with the normal along a. Its motion is along (x, y, z) = (0.00, 0.00, 1.00), with an e of 0.06 C/m² in size and a stiffness at zero field of 7.0 GPa. The static permittivity along that normal is 5.3.", "In a film that its substrate holds in the plane, the transverse coefficient e₃₁,f, which is the charge on its faces for a stretch in the plane, is up to 0.12 C/m² in size, with the film's normal along (x, y, z) = (0.96, 0.00, 0.29). With that normal, e₃₁,f is +0.12 C/m² for a stretch along (x, y, z) = (−0.29, 0.00, 0.96), against +0.05 for one across that. Of the +0.12, −0.08 comes from the electrons with the atoms held, and +0.20 from the atoms' shifts, to which the vibration at 297 cm⁻¹ (59% Al, 27% S and 12% P, by kinetic energy) gives +0.10. The harvesting figure e₃₁,f²/ε is up to 0.29 GPa, with the normal along (x, y, z) = (0.96, 0.00, 0.28), where the film's relative permittivity is 5.6.", "In size, the largest longitudinal d is 5.3 pC/N, along (x, y, z) = (0.83, 0.00, 0.55). The largest voltage coefficient g of a plate with electrodes on its faces, which is d over the free crystal's permittivity, both along its normal, is 95.0 mV m/N, along (x, y, z) = (0.87, 0.00, 0.49). The largest shear coefficient of any cut is 9.7 pC/N in size, with the field along c, and the shear in the plane normal to the field. The hydrostatic coefficient, which is the polarisation that an equal pressure on all sides gives, is 1.6 pC/N in size. For a field along the polar axis, in whichever sense gives the larger result, the least of the three principal strain coefficients is −3.3 pC/N."]}, "run_times": {"this_property": ["r²SCAN DFPT Γ-point phonons, permittivity and Born charges with their ground state (20 atoms, 24 k-points, further k-points of its own for the field's response): 5 s on one H100 GPU.", "r²SCAN single point with Berry-phase polarisation, 7 runs (20 atoms, 4×4×4 k-mesh): 34 s to 2.0 min each on 4 vCPUs, summing to 7.0 min.", "Together these used 28 vCPU-minutes and 5 s of an H100."]}}